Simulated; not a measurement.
{"formula": "Hf2AuAl", "space_group": "Amm2", "property": "plasma frequency and Fermi velocity", "method": {"name": "r²SCAN", "program": "The DFT code and BoltzTraP2 26.3.1", "known_error": "In our tests on 28 metals, its plasma frequencies missed the measured ones by 13% in the median and were mostly too high, most of all in the magnets Fe and FeSn, at 1.7 and 2.6 times the measured."}, "notes": ["BoltzTraP2 interpolated the bands from 428 irreducible k-points. The sums over the Fermi surface are at 300 K, without spin–orbit coupling. The plasma frequency is Drude's, unscreened. All electrons are taken to have one mean free path λ, which isn't calculated. Correlations that make electrons heavier are left out."], "values": {"plasma_frequency_eV": 4.19, "rms_fermi_velocity_1e5_m_per_s": 4.04, "resistivity_times_mean_free_path_1e-16_ohm_m2": 12.3, "lowest_plasma_frequency_eV": 2.85, "highest_plasma_frequency_eV": 5.15, "resistivity_times_mean_free_path_along_best_axis_1e-16_ohm_m2": 8.98, "resistivity_times_mean_free_path_along_worst_axis_1e-16_ohm_m2": 23.8}, "structure": {"cell": {"a": 4.212, "b": 3.324, "c": 11.004}, "sites": [["Hf", "2a", 0, 0, 0], ["Hf", "2b", 0.5, 0, 0.3332], ["Au", "2a", 0, 0, 0.7345], ["Al", "2b", 0.5, 0, 0.5943]], "relaxed_in": "r²SCAN", "starting_structure": "a calculated one from the Alexandria database"}, "ground_state": {"method": "r²SCAN", "program": "dft", "energy_above_hull_meV_per_atom": 53, "magnetic_order": "none"}, "notes_on_the_results": {"notes": ["The plasma frequency is 5.15 eV along b, 4.23 along a and 2.85 along c, with a root mean square of 4.19. On their own k-mesh, these sums have 0.79 states per eV and atom at the Fermi level.", "The resistivity times λ is 8.98 × 10⁻¹⁶ Ω m² along b, 11.2 along a and 23.8 along c, with a harmonic mean of 12.3."]}, "run_times": {"this_property": ["r²SCAN single point with band energies, 3 runs (4 atoms, 576 k-points): from 30 s (bands at 192 k-points) to 45 s (bands at 428 k-points) on 4 vCPUs (Intel Xeon), summing to 1.8 min.", "BoltzTraP2, band interpolation and Boltzmann transport, 2 runs (4 atoms, 4 bands): 4 s (192 irreducible k-points) and 5 s (428 irreducible k-points) on 4 vCPUs (AMD EPYC).", "Together these used 7.9 vCPU-minutes."]}}